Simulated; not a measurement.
{"formula": "Na2PaCl6", "space_group": "P4_2/mnm", "property": "magnetic ground state among collinear orders", "method": {"name": "r²SCAN+rVV10", "program": "dft", "known_error": "On compounds of Ce, Yb and the actinides in our tests, it told rightly whether a magnet has a net moment or is an antiferromagnet in 29 of 41, and gave moments to 30 of 43 that have no magnetic order. Its competing phases and elements may have used any of our builds. Put on one zero, their energies agreed within 0.13 meV per atom in nine of ten, but about one magnetic run in fifty ended in another state."}, "notes": ["The moments are spins alone, and a site's is that within a sphere whose radius is about 0.4 of its atom's shortest bond.", "The values with spin–orbit coupling rest on a further run, with no atom moved and the spins started along c. All the others leave it out.", "Few compounds of Pa have been made, so a missing competing phase is likelier than usual.", "A partly filled 5f shell has several states in r²SCAN, and a calculation can end in one that is up to 0.1 eV per atom above the lowest, with another gap and another ranking of the magnetic orders.", "The moments on protactinium are the spins alone, without the orbital moment, which opposes the spin and is usually as large or larger. The real moments on protactinium, and their order, may be quite different, or they may vanish.", "r²SCAN puts the filled 5f levels of protactinium too high and the empty ones too low, so the real gap may be much wider than r²SCAN's, as it was by 1.5 to 2 eV in our tests of three dioxides.", "With spin–orbit coupling a gap in r²SCAN+rVV10 is usually too narrow, so it needn't be nearer the real one than the gap without."], "caution": "Some of these results are doubtful; see the notes after them.", "structure": {"cell": {"a": 6.412, "c": 12.277}, "sites": [["Na", "4e", 0, 0, 0.334], ["Pa", "2a", 0, 0, 0], ["Cl", "4f", 0.2926, 0.2926, 0], ["Cl", "8j", 0.3029, 0.3029, 0.3402]], "relaxed_in": "r²SCAN+rVV10", "starting_structure": "a calculated one from the Open Quantum Materials Database"}, "values": {"magnetic_order": "ferromagnetic", "kind_of_order_is_decided_in_this_method": false, "net_moment_μB_per_formula_unit": 1.0, "magnetisation_T": 0.046, "site_moments_μB": {"Pa": 0.93}, "with_spin_orbit": {"sizes_of_spin_moments_μB": {"Pa": 0.86}, "net_spin_moment_μB_per_formula_unit": 0.94}, "without_it_on_the_same_k_points": {"sizes_of_spin_moments_μB": {"Pa": 0.93}, "net_spin_moment_μB_per_formula_unit": 1.0}}, "ground_state": {"method": "r²SCAN+rVV10", "program": "dft", "energy_above_hull_meV_per_atom": 0}, "notes_on_the_results": {"notes": ["The lowest orders that were compared lie within 1 meV per magnetic atom of each other, so in this method the crystal would order only below about 10 K, if at all, unless other pairs of spins couple more strongly.", "The magnetic order is undecided, since the lowest states are too close to rank with confidence. One of them has opposed spins and no net moment, and the values are for another.", "This is the lowest state found from six collinear starts. With the full k-points, and relaxed only where that promised a gain, the best other state, in which the share of Pa–Pa pairs that are opposed is half at 6.41 Å and half at 7.63 Å, lies within 0.1 meV per Pa of it."]}}